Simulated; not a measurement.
{"property": "adsorption energy", "adsorbate": "SF6", "adsorbate_name": "sulfur hexafluoride", "adsorbate_formula": "F6S", "surface": "bare C54-TiSi₂(001)", "series": ["Adsorption of fluorinating gases on bare C54-TiSi₂(001), changing the gas", "Adsorption of compounds of S on bare C54-TiSi₂(001), changing the ligands", "Adsorption of the compounds MF6 on bare C54-TiSi₂(001), changing the central atom M", "Adsorption of SF6 on bare silicides and aluminides, changing the compound"], "definition": "The energy of the slab with one adsorbate, less those of the relaxed clean slab and the free adsorbate, so that a negative one means binding. It has no zero-point, thermal or spin–orbit term.", "method": "Plane-wave PAW DFT, with a dipole correction and Gaussian smearing of 0.2 eV, extrapolated to none. r²SCAN+rVV10 relaxed the slabs at a cutoff of 570 eV with a shifted 2×2 mesh, and their energies are single points with a Γ-centred 3×3 mesh. rev-vdW-DF2, vdW-DF2 and optB88-vdW each relaxed the lowest structure and its references again, with no search of its own (so a looser form may be lower in it) and with the slab scaled to its own lattice, at 510 eV (570 for vdW-DF2 and optB88-vdW). The free adsorbate is in a box, at Γ with 0.01 eV of smearing. The DFT code's cutoffs are the middle of a smooth edge, and its single points have its search for lower electronic states. The slab's runs have no spin.", "slab": "The slab was cut from the bulk crystal, with 4 atomic layers. The lowest 2 are held at the bulk's places. Its cell has 32 Ti and 64 Si, and one adsorbate on one side, which is 0.64 per nm².", "search": "The learned potential PET-MAD with D3 and another learned potential proposed poses from 240 starts and 48 further moves. DFT took a few steps in 14 trials, and went on to relax 5. The search was for the whole molecule, and didn't look for its reactions, whose products may lie much lower. Starts were put in contact, so a barrier may lie between the gas and a structure here.", "known_errors": "This sort of face wasn't checked against measurements. On others r²SCAN+rVV10 mostly bound small adsorbates too strongly, with mean errors of 23% for atoms, radicals and CO on bare metals, 31% for other molecules there and 41% on bare conducting compounds. Against the RPA on its own structures, on Cu, Ru, Mo and TiN, r²SCAN+rVV10 bound molecules more strongly by 0.42 eV on average (44%, in 38 cases), and atoms and radicals by 0.45 eV (12%, in 17). rev-vdW-DF2 did so by 21% and 13%. In 70 random cases, two searches that were at least as thorough as this one differed by over 0.05 eV in five (by up to 1.2 eV, or about 50%), and in a sixth only one of them found a minimum with the molecule whole. So a lower structure is missed in a few per cent or more. In 25 cases, 1.3 to 2 times the area moved the energy by 0.02 eV on average (1%), and 0.19 at most. On ten metallic faces two more held layers moved CO's and O's energies by 0.06 eV on average (2%), and by 0.13 at most.", "notes": ["This four-layer slab takes a slight (2×1) distortion, which is calculated and not a measured one.", "The energies here count from a higher, metastable form."], "outcome": "No start stayed whole when DFT relaxed it, even one that began with no bond to the surface, so there is no value for the whole adsorbate. The rest is for the lowest product of those starts or of the same at other sites, which needn't be the lowest that there is.", "energy_of_that_product_eV": {"r²SCAN+rVV10": -6.8, "rev-vdW-DF2": -7.08, "vdW-DF2": null, "optB88-vdW": -7.42}, "why_null": {"vdW-DF2": "The slab doesn't keep its form in that functional, where atoms of the clean one moved by up to 1.0 Å."}, "agreement": "The 3 functionals agree on the sign. They span 0.62 eV, or 9% of r²SCAN+rVV10's value.", "in_r²SCAN+rVV10": {"geometry": {"about": "A bond here is a distance within 0.4 Å of the sum of two covalent radii, or 0.3 Å with H.", "binding": "It is split into F3S (bonded to the surface's Si) and 3 × F (bonded to the surface's Ti). Within the adsorbate 3 S–F bonds opened.", "bonds_to_the_surface": {"adsorbate F (which had bonds to 1 S) to surface Ti": {"ang": [1.79, 1.81, 1.81], "bond_index_ICOBI": [0.82, 0.75, 0.75]}, "adsorbate S (which had bonds to 6 F) to surface Si": {"ang": [2.52], "bond_index_ICOBI": [0.55]}}, "height_of_its_lowest_F_over_the_outermost_Si_and_Ti_ang": 1.95, "its_most_changed_bonds_free_and_adsorbed_ang": {"S–F": [[1.574, 1.735], [1.574, 1.59], [1.574, 1.584]]}, "largest_move_in_the_slab_but_for_H_ang": {"Si": 0.35}, "shortest_distance_to_its_periodic_images_ang": 4.67}, "rVV10's_term_within_the_whole_eV": -0.27, "bader_charges_e": {"net_on_the_adsorbate's_atoms": -2.18, "at_its_closest_bonds_before_and_after": {"adsorbate F (which had bonds to 1 S)": [-0.69, -0.67], "surface Ti": [1.23, 1.53], "adsorbate S (which had bonds to 6 F)": [4.15, 1.84], "surface Si": [-0.58, -0.27]}}, "dipole_of_the_free_adsorbate_debye": 0.0, "work_function_clean_and_covered_eV": [3.84, 5.08], "d_band_centre_of_the_clean_site_from_the_fermi_level_eV": {"Ti": 0.96}, "other_relaxed_structures": [{"binding": "It is split into F3S (bonded to the surface's Si), 2 × F (bonded to the surface's Ti) and F (bonded to the surface's Si and Ti). Within the adsorbate 3 S–F bonds opened.", "energy_from_the_same_zero_eV": -6.31}], "structure": {"about": "In Å, from the slab's nearest atom, with z along the outward normal.", "cell_ang": [[12.547, 0.0, 0.0], [-1.763, 12.492, 0.0], [0.0, 0.0, 27.0]], "adsorbate": ["S 5.55 -1.39 2.56", "F 8.16 -1.76 1.78", "F 6.37 -0.03 2.71", "F 5.60 -1.44 4.29", "F -0.08 0.04 1.79", "F 3.72 -3.27 1.79", "F 4.08 -0.84 2.74"], "nearest_atoms_of_the_slab": ["Ti 0.00 0.00 0.00", "Ti 3.56 -3.21 -0.01", "Ti 8.16 -1.63 -0.03", "Si 5.37 -0.92 0.08", "Si 7.19 0.85 -0.24", "Si 2.85 -0.65 -0.23", "Si 4.45 -5.76 -0.21", "Si 9.01 -4.30 -0.17", "Si -0.89 2.65 -0.17", "Si 0.86 -2.48 -0.23", "Si 6.40 -3.85 -0.25", "Si 10.86 -2.32 -0.25", "Si -2.78 0.71 -0.24", "Si 1.74 2.19 -0.26", "Si 1.85 -5.41 -0.25", "Ti 4.49 1.56 -0.25"]}}, "as_the_other_functionals_relaxed_it": {"rev-vdW-DF2": {"lattice_longer_by_percent": 0.6, "bond_from_its_F_to_Ti_ang": 1.8}, "optB88-vdW": {"lattice_longer_by_percent": 1.0, "bond_from_its_F_to_Ti_ang": 1.8}}, "orbital_levels_from_the_vacuum_eV": {"about": "An empty level within 1.2 eV of the vacuum is left out.", "r²SCAN+rVV10": {"free_adsorbate": {"highest_filled": -10.69, "lowest_empty": -2.46}}}, "runs_below": "They are those on the slab with its adsorbate, and any that ran out of memory. The references' had like inputs, and are left out with their warnings. The first steps were stopped after six on purpose, which the DFT code can call a failure.", "run_times": ["relaxations with a learned potential, and not DFT (103 atoms): 44 s on one shared H100.", "search for poses with the learned potential PET-MAD-S 1.6.0 and D3 (103 atoms): 939 s on 16 vCPUs (Intel Xeon).", "r²SCAN+rVV10 first steps from several poses in the DFT code, 4 runs (103 atoms): 527 to 948 s each on 8 vCPUs (AMD EPYC).", "r²SCAN+rVV10 relaxation, 5 runs (103 atoms): 458 to 4,375 s each on 8 vCPUs (AMD EPYC, Intel Xeon).", "r²SCAN+rVV10 single point, 2 runs (103 atoms): 555 to 867 s each on 16 vCPUs (Intel Xeon).", "rev-vdW-DF2 relaxation (103 atoms): 210 s on 8 vCPUs (AMD EPYC).", "rev-vdW-DF2 single point (103 atoms): 57 s on 16 vCPUs (AMD EPYC).", "vdW-DF2 relaxation (103 atoms): 519 s on 8 vCPUs (AMD EPYC).", "vdW-DF2 single point (103 atoms): 85 s on 16 vCPUs (AMD EPYC).", "optB88-vdW relaxation (103 atoms): 229 s on 8 vCPUs (AMD EPYC).", "optB88-vdW single point (103 atoms): 107 s on 16 vCPUs (Intel Xeon)."]}